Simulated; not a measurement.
{"material": "amorphous SiO₂/largely crystalline HfO₂ with an oxide layer of 75% Be and 25% Ta", "family": "dipole layers between amorphous silica and largely crystalline hafnia", "design": {"dopant": "Be", "codopant": "Ta", "share": 25}, "added_cations_1e14_per_cm2": {"Be": 5.44, "Ta": 1.81}, "method": "Learned potentials made this structure. NEP89 quenched the two films, and PET-MAD relaxed them, and then, with every mass set to 25 u, melted the middle of the stack at 5000 K, held it at 3200 K for 4.5 ps, cooled it to 1400 K in 9 ps and then to 100 K, and relaxed it. r²SCAN at 500 eV (PAW, Γ point, dipole correction) then relaxed it for up to 12 steps, towards 0.12 eV/Å. Atoms tagged 0 stayed where the potentials put them, and those tagged 2 moved as one body. The undoped stacks' and crystalline oxides' values were calculated beforehand in the DFT code, with the same PAW files. A threshold shift is the vacuum step of a blank, which is the same stack with a layer of HfO₂, less this stack's.", "check_against_measurements": "This method missed its check: for six elements, differences between mean shifts were 0.32 V off, where 0.25 was allowed and predicting no change gives 0.44. That supports a large change's direction, and not its size. The other quantities are unchecked. No measured shift was compared for Be.", "limits": "There is no silicon channel, gate metal or fixed charge, and the layer was put at the interface by hand. The potentials have no explicit long-range electrostatics. PET-MAD's energies favour large dipoles more than r²SCAN's do, so it probably exaggerates differences between layers. The slab's free faces can set its gap. The melt's height is fixed by an assumed volume for each oxide, which the added thickness mostly repeats.", "note": "This is one small glass. Its step scatters from glass to glass by 0.6 to 1.2 V, depending on the layer, so only the mean of many is a prediction. A state's shares are as the DFT code divides it among the atoms, and another division would give other shares.", "zero_of_the_shifts": "The blank only adds HfO₂ to HfO₂, which should shift nothing, yet its vacuum step lies 0.26 ± 0.05 V from that of the stack with no layer, for an unknown cause. So the zero of these shifts is unsure by about that much, and those from the blank were mostly more negative than the measured ones.", "threshold_shift_of_all_cells_V": {"mean": 0.172, "standard_error": 0.075, "cells": 128, "mean_from_the_stack_with_no_layer": 0.437}, "r2SCAN": {"vacuum_step_hafnia_less_silica_eV": -0.987, "slab_gap_eV": 3.901, "highest_filled_state_shares": {"O": 0.95, "Si": 0.0, "Hf": 0.04, "Be": 0.0, "Ta": 0.0}, "lowest_empty_state_shares": {"O": 0.38, "Si": 0.01, "Hf": 0.17, "Be": 0.01, "Ta": 0.44}, "threshold_shift_V": -0.184, "largest_force_left_eV_per_angstrom": 0.106, "dopants": {"Be": {"effective_coordination_number": 3.07, "oxygen_bond_angstrom": 1.584, "share_of_its_oxygens_on_Si": 0.38, "share_of_its_oxygens_on_Hf": 0.69}, "Ta": {"effective_coordination_number": 4.66, "oxygen_bond_angstrom": 1.921, "share_of_its_oxygens_on_Si": 0.2, "share_of_its_oxygens_on_Hf": 0.8}}, "Si_O_Si_bridges": 43, "oxygens_on_one_Si": 10, "O_O_bonds": 0}, "structure_from_the_learned_potentials": {"cell_angstrom": [10.5, 10.5, 28.0], "elements": "O O O O O Si Si O O O O O O O Si O O Si O O O Si Si Si Si O O Si O O O Si O Si O O O O O O O Si O O O Si O Si O O Si Si O O Si O Si O O Si Si O O O Si O Si O O Si O Si Hf Hf Hf Hf Hf O O O O Hf O O Hf O Hf Hf Hf O O O O Hf O Hf O O O O O O O O O O O O O O O Hf Hf O Hf O Hf O O O Hf O Hf O O O O Hf O Hf O Hf Hf Hf O O O O O O O O O Hf Be O Ta Be O O O Be O O O Ta O O Be O Be Be O", "tags": "1110111100111110000111101000101100000110110110000100000100101100011000012121212121222121221112221112222122112112122122121111221111112122122122111111111111111111111", "positions_angstrom": [[2.048, 8.726, 13.278], [2.233, 8.27, 10.635], [2.523, 4.817, 9.836], [6.349, 4.383, 5.654], [6.891, 8.994, 9.172], [3.503, 5.17, 11.097], [0.915, 5.413, 12.739], [2.476, 5.541, 12.289], [3.03, 7.819, 6.006], [0.044, 4.913, 8.385], [10.245, 0.283, 9.883], [6.656, 2.388, 12.398], [8.094, 10.188, 11.398], [6.822, 4.958, 11.376], [2.682, 10.061, 17.858], [4.617, 9.996, 6.175], [5.6, 1.878, 5.66], [1.66, 4.864, 8.441], [2.139, 3.711, 7.409], [8.802, 8.224, 14.283], [7.134, 7.609, 11.352], [6.048, 3.516, 11.364], [2.479, 9.11, 9.304], [7.954, 4.515, 5.918], [6.246, 6.342, 10.748], [3.749, 8.804, 8.355], [10.024, 2.492, 7.34], [2.183, 3.877, 5.788], [6.314, 2.824, 9.924], [4.959, 3.397, 7.734], [0.097, 9.586, 12.208], [10.435, 2.929, 11.046], [3.728, 3.622, 5.358], [8.817, 10.15, 6.055], [9.662, 0.844, 5.323], [1.021, 2.878, 5.192], [1.15, 9.013, 8.353], [4.896, 8.043, 14.031], [6.494, 6.403, 9.149], [2.187, 6.271, 7.846], [0.097, 4.321, 11.843], [2.736, 1.491, 10.582], [5.723, 0.973, 8.133], [9.322, 8.484, 9.816], [2.486, 0.148, 9.757], [6.803, 7.678, 8.205], [1.872, 5.429, 5.379], [10.202, 9.527, 8.837], [5.679, 7.827, 7.036], [4.62, 6.369, 10.939], [5.149, 3.364, 6.106], [10.038, 2.383, 5.712], [9.385, 9.998, 7.556], [8.171, 4.303, 7.534], [5.798, 0.552, 6.551], [3.84, 2.198, 9.668], [9.48, 3.697, 8.282], [8.848, 3.365, 5.172], [9.777, 1.723, 11.961], [4.233, 8.568, 6.841], [7.846, 8.786, 10.473], [9.391, 3.149, 9.806], [7.244, 10.468, 6.171], [8.555, 5.945, 5.402], [9.135, 7.288, 6.121], [1.404, 2.427, 10.597], [5.208, 2.308, 8.873], [8.223, 7.359, 7.48], [0.26, 7.228, 6.299], [1.817, 6.752, 6.334], [8.934, 8.699, 5.32], [9.726, 0.202, 11.415], [0.924, 1.332, 22.392], [4.862, 4.665, 18.746], [3.518, 3.082, 21.307], [9.948, 8.476, 18.669], [8.767, 6.582, 21.283], [8.672, 3.201, 19.171], [2.402, 4.83, 21.011], [3.593, 6.19, 18.819], [7.647, 4.832, 20.999], [0.093, 3.874, 15.654], [4.889, 3.086, 22.78], [7.331, 10.076, 22.817], [6.183, 1.33, 22.403], [8.787, 10.109, 19.209], [3.519, 6.583, 21.304], [7.119, 2.616, 14.393], [8.765, 10.081, 21.282], [2.076, 3.079, 22.828], [3.829, 10.452, 14.36], [1.076, 7.441, 18.495], [5.492, 1.95, 15.354], [6.184, 4.831, 22.4], [10.133, 3.081, 22.758], [0.928, 4.829, 22.393], [0.997, 10.038, 18.034], [4.462, 3.908, 11.556], [7.792, 0.661, 13.933], [4.928, 1.338, 20.821], [4.929, 8.332, 20.82], [7.332, 6.582, 22.814], [2.074, 6.582, 22.82], [6.14, 1.389, 18.437], [7.648, 8.331, 20.996], [10.176, 1.335, 20.802], [4.004, 2.912, 19.207], [6.257, 4.449, 14.246], [10.176, 8.336, 20.804], [9.139, 5.054, 16.848], [3.113, 8.744, 16.961], [6.185, 8.329, 22.398], [10.074, 4.583, 18.606], [7.332, 3.083, 22.816], [0.928, 8.333, 22.391], [4.597, 4.22, 16.787], [3.517, 10.085, 21.303], [4.888, 10.085, 22.775], [3.563, 3.681, 14.399], [2.073, 10.082, 22.824], [3.146, 8.426, 14.867], [9.084, 6.533, 19.047], [0.46, 0.991, 16.576], [10.45, 10.07, 15.121], [10.134, 6.583, 22.758], [4.888, 6.583, 22.78], [0.21, 6.882, 12.718], [7.759, 6.421, 17.229], [1.194, 4.951, 17.314], [8.299, 9.848, 15.408], [3.465, 6.45, 15.499], [2.319, 6.6, 17.329], [8.765, 3.082, 21.284], [8.01, 1.362, 18.587], [2.4, 1.334, 21.008], [10.176, 4.83, 20.806], [8.791, 0.792, 16.785], [2.403, 8.335, 21.01], [4.926, 4.836, 20.821], [0.036, 2.725, 17.503], [10.132, 10.087, 22.757], [7.647, 1.331, 21.005], [8.928, 3.141, 14.948], [3.536, 1.811, 15.199], [5.474, 9.581, 14.045], [6.622, 5.436, 18.432], [4.688, 4.957, 15.132], [4.753, 1.441, 19.205], [8.634, 8.309, 17.083], [6.274, 6.549, 15.87], [3.636, 10.446, 19.079], [1.53, 8.817, 11.826], [1.153, 7.628, 15.451], [2.676, 0.842, 16.805], [0.865, 4.976, 14.275], [0.143, 8.329, 14.034], [5.642, 10.328, 12.676], [1.318, 2.238, 15.221], [4.191, 0.292, 12.782], [6.384, 9.303, 15.343], [5.995, 7.816, 15.114], [6.994, 0.55, 12.543], [3.208, 1.144, 12.078]]}, "structure_after_r2SCAN": {"cell_angstrom": [10.5, 10.5, 28.0], "elements": "O O O O O Si Si O O O O O O O Si O O Si O O O Si Si Si Si O O Si O O O Si O Si O O O O O O O Si O O O Si O Si O O Si Si O O Si O Si O O Si Si O O O Si O Si O O Si O Si Hf Hf Hf Hf Hf O O O O Hf O O Hf O Hf Hf Hf O O O O Hf O Hf O O O O O O O O O O O O O O O Hf Hf O Hf O Hf O O O Hf O Hf O O O O Hf O Hf O Hf Hf Hf O O O O O O O O O Hf Be O Ta Be O O O Be O O O Ta O O Be O Be Be O", "tags": "1110111100111110000111101000101100000110110110000100000100101100011000012121212121222121221112221112222122112112122122121111221111112122122122111111111111111111111", "positions_angstrom": [[2.052, 8.685, 13.279], [2.216, 8.194, 10.619], [2.522, 4.808, 9.835], [6.349, 4.383, 5.654], [6.897, 8.986, 9.18], [3.493, 5.142, 11.111], [0.89, 5.383, 12.743], [2.463, 5.481, 12.314], [3.03, 7.819, 6.006], [0.044, 4.913, 8.385], [10.232, 0.277, 9.883], [6.64, 2.35, 12.404], [8.095, 10.151, 11.409], [6.822, 4.923, 11.364], [2.593, 9.996, 17.883], [4.617, 9.996, 6.175], [5.6, 1.878, 5.66], [1.66, 4.864, 8.441], [2.139, 3.711, 7.409], [8.785, 8.184, 14.26], [7.143, 7.576, 11.343], [6.039, 3.485, 11.374], [2.474, 9.078, 9.317], [7.954, 4.515, 5.918], [6.245, 6.313, 10.747], [3.749, 8.804, 8.355], [10.024, 2.492, 7.34], [2.183, 3.877, 5.788], [6.287, 2.791, 9.933], [4.959, 3.397, 7.734], [0.106, 9.566, 12.2], [10.426, 2.906, 11.045], [3.728, 3.622, 5.358], [8.817, 10.15, 6.055], [9.662, 0.844, 5.323], [1.021, 2.878, 5.192], [1.15, 9.013, 8.353], [4.865, 7.97, 14.037], [6.473, 6.401, 9.144], [2.187, 6.271, 7.846], [0.077, 4.308, 11.825], [2.734, 1.468, 10.611], [5.723, 0.973, 8.133], [9.33, 8.469, 9.81], [2.483, 0.093, 9.84], [6.803, 7.678, 8.205], [1.872, 5.429, 5.379], [10.202, 9.527, 8.837], [5.679, 7.827, 7.036], [4.62, 6.337, 10.965], [5.149, 3.364, 6.106], [10.038, 2.383, 5.712], [9.385, 9.998, 7.556], [8.171, 4.303, 7.534], [5.798, 0.552, 6.551], [3.803, 2.163, 9.641], [9.48, 3.697, 8.282], [8.848, 3.365, 5.172], [9.765, 1.703, 11.964], [4.233, 8.568, 6.841], [7.858, 8.757, 10.475], [9.391, 3.131, 9.799], [7.244, 10.468, 6.171], [8.555, 5.945, 5.402], [9.135, 7.288, 6.121], [1.4, 2.397, 10.618], [5.184, 2.298, 8.873], [8.223, 7.359, 7.48], [0.26, 7.228, 6.299], [1.817, 6.752, 6.334], [8.934, 8.699, 5.32], [9.723, 0.181, 11.417], [0.802, 1.203, 22.446], [4.772, 4.572, 18.809], [3.397, 2.954, 21.362], [9.85, 8.372, 18.723], [8.645, 6.453, 21.338], [8.556, 3.068, 19.214], [2.28, 4.702, 21.066], [3.463, 6.051, 18.856], [7.525, 4.704, 21.054], [0.04, 3.838, 15.686], [4.768, 2.958, 22.835], [7.21, 9.948, 22.872], [6.062, 1.202, 22.458], [8.664, 9.972, 19.263], [3.398, 6.455, 21.359], [7.082, 2.559, 14.41], [8.643, 9.953, 21.337], [1.954, 2.951, 22.883], [3.805, 10.388, 14.386], [1.037, 7.448, 18.514], [5.457, 1.881, 15.365], [6.062, 4.703, 22.455], [10.012, 2.953, 22.813], [0.806, 4.701, 22.448], [0.914, 10.003, 18.059], [4.452, 3.875, 11.558], [7.766, 0.607, 13.955], [4.807, 1.21, 20.876], [4.807, 8.204, 20.875], [7.211, 6.453, 22.869], [1.952, 6.454, 22.875], [6.033, 1.257, 18.501], [7.526, 8.203, 21.051], [10.054, 1.207, 20.857], [3.91, 2.802, 19.248], [6.206, 4.383, 14.239], [10.055, 8.207, 20.858], [8.991, 4.936, 16.905], [3.034, 8.692, 16.971], [6.064, 8.201, 22.453], [9.946, 4.454, 18.644], [7.21, 2.954, 22.871], [0.806, 8.204, 22.446], [4.649, 4.118, 16.83], [3.395, 9.956, 21.358], [4.766, 9.956, 22.83], [3.513, 3.636, 14.475], [1.951, 9.954, 22.879], [3.119, 8.356, 14.884], [9.013, 6.44, 19.087], [0.391, 0.946, 16.62], [10.42, 10.035, 15.133], [10.013, 6.454, 22.813], [4.766, 6.455, 22.835], [0.22, 6.868, 12.694], [7.668, 6.348, 17.287], [1.049, 4.94, 17.34], [8.269, 9.773, 15.431], [3.428, 6.384, 15.562], [2.234, 6.545, 17.362], [8.643, 2.954, 21.338], [7.899, 1.222, 18.65], [2.279, 1.206, 21.063], [10.054, 4.702, 20.86], [8.73, 0.699, 16.842], [2.281, 8.207, 21.065], [4.805, 4.708, 20.876], [-0.032, 2.675, 17.549], [10.01, 9.959, 22.812], [7.526, 1.203, 21.06], [8.883, 3.066, 14.993], [3.497, 1.754, 15.242], [5.434, 9.516, 14.066], [6.492, 5.467, 18.531], [4.673, 4.902, 15.191], [4.642, 1.33, 19.266], [8.59, 8.216, 17.091], [6.23, 6.473, 15.879], [3.528, 10.339, 19.129], [1.524, 8.734, 11.827], [1.112, 7.582, 15.434], [2.626, 0.785, 16.838], [0.779, 4.931, 14.274], [0.122, 8.315, 14.02], [5.619, 10.274, 12.702], [1.265, 2.208, 15.286], [4.175, 0.257, 12.816], [6.36, 9.221, 15.346], [5.97, 7.737, 15.107], [6.97, 0.501, 12.575], [3.236, 1.163, 12.108]]}, "run_times": ["melt and quench of 2 cells with the learned potential PET-MAD, 64 runs (163 atoms): 3,108 to 7,064 s each on 4 vCPUs (AMD EPYC).", "r²SCAN relaxation, 128 runs (163 atoms): 104 to 1,560 s each on 16 vCPUs (AMD EPYC, Intel Xeon).", "HSE06 single point, 4 runs (163 atoms): 369 to 661 s each on 16 vCPUs (AMD EPYC, Intel Xeon)."]}